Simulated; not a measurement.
{"formula": "C8H6BrIN2O3", "space_group": "P-1", "property": "orbital make-up of the electronic states", "method": {"name": "r²SCAN+rVV10, with Löwdin's projections of the states", "program": "our DFT code", "known_error": "In our tests on 61 crystals, our DFT code and VASP agreed within 0.05 eV on a centre and 1 point on a share nine times in ten, but another choice of orbitals often changes a share by 10 to 60% of itself, and typically moves a centre by 0.1 eV, or by 0.3 for an early metal's d and 0.7 for a metal's p."}, "notes": ["Our DFT code projects the states on free atoms' orbitals, made orthogonal by Löwdin's method, and our own script averages over energy, so counts and shares are approximate.", "A shell's centre is the mean energy of the middle 80% of its filled states, over all its element's atoms, and its marks are the means around their 10% and 90% points. Its count includes its share of the bonds, so a formally empty shell has one too.", "Energies are from the valence-band top, and states are counted down to −12 eV. A shell may have gaps between its marks, so its centre is a mean and needn't be a level. Weight in a distant band can pull a mark far out, and the centre too.", "The shares of the highest filled and the lowest empty state are means over any states that are degenerate with them. Those within 0.3 eV can differ, since a flatter band nearby can outweigh that state.", "The rest of the states lies in shells that aren't named, such as most elements' outer s, or in no orbital, as between the atoms.", "These states are calculated without spin–orbit coupling, which would split Br 4p and I 5p.", "The remaining notes are on the crystal's structure and ground state.", "In a crystal of molecules, the gap in r²SCAN+rVV10 was typically 35 to 45% narrower than by G₀W₀ in our tests."], "caution": "Some of these results are doubtful; see the notes after them.", "structure": {"cell": {"a": 4.756, "b": 7.396, "c": 15.383, "alpha": 96.68, "beta": 94.94, "gamma": 105.41}, "sites": [["C", "2i", 0.0368, 0.1148, 0.2154], ["C", "2i", 0.0481, 0.6461, 0.643], ["C", "2i", 0.069, 0.7519, 0.9574], ["C", "2i", 0.1063, 0.2233, 0.373], ["C", "2i", 0.1144, 0.7536, 0.8006], ["C", "2i", 0.147, 0.1035, 0.3006], ["C", "2i", 0.155, 0.633, 0.7284], ["C", "2i", 0.2298, 0.7384, 0.0436], ["H", "2i", 0.0658, 0.0169, 0.1614], ["H", "2i", 0.0747, 0.5484, 0.5882], ["H", "2i", 0.0715, 0.6923, 0.0892], ["H", "2i", 0.3722, 0.879, 0.0715], ["H", "2i", 0.4264, 0.7235, 0.8976], ["H", "2i", 0.3702, 0.6441, 0.0361], ["O", "2i", 0.1808, 0.2293, 0.0486], ["O", "2i", 0.3132, 0.8944, 0.3777], ["O", "2i", 0.4058, 0.9073, 0.2427], ["N", "2i", 0.2223, 0.7427, 0.8867], ["N", "2i", 0.3009, 0.9597, 0.3087], ["I", "2i", 0.3532, 0.4169, 0.7458], ["Br", "2i", 0.2751, 0.2353, 0.4893]], "relaxed_in": "r²SCAN+rVV10", "starting_structure": "a measured one from the Crystallography Open Database"}, "values": {"filled_shells": {"C 2p": {"electrons_per_atom": 2.6, "centre_eV": -5.19, "lower_mark_eV": -9.6, "upper_mark_eV": -1.5}, "H 1s": {"electrons_per_atom": 0.6, "centre_eV": -5.72, "lower_mark_eV": -9.9, "upper_mark_eV": -3.6}, "O 2p": {"electrons_per_atom": 4.5, "centre_eV": -3.61, "lower_mark_eV": -8.4, "upper_mark_eV": -0.9}, "N 2p": {"electrons_per_atom": 2.8, "centre_eV": -6.75, "lower_mark_eV": -10.0, "upper_mark_eV": -1.2}, "I 5p": {"electrons_per_atom": 4.8, "centre_eV": -1.55, "lower_mark_eV": -4.4, "upper_mark_eV": -0.5}, "Br 4p": {"electrons_per_atom": 4.9, "centre_eV": -2.23, "lower_mark_eV": -5.6, "upper_mark_eV": -0.6}}, "shares_within_0.3_eV_of_the_valence_band_top_percent": {"C 2p": 39, "Br 4p": 18, "I 5p": 16, "N 2p": 15, "O 2p": 10, "the rest": 1}, "shares_within_0.3_eV_of_the_conduction_band_bottom_percent": {"O 2p": 41, "C 2p": 27, "N 2p": 25, "I 5p": 2, "Br 4p": 2, "the rest": 3}, "shares_of_the_highest_filled_state_percent": {"C 2p": 37, "Br 4p": 24, "I 5p": 15, "N 2p": 14, "O 2p": 9, "the rest": 1}, "shares_of_the_lowest_empty_state_percent": {"O 2p": 41, "C 2p": 28, "N 2p": 25, "Br 4p": 1, "I 5p": 1, "the rest": 4}}, "ground_state": {"method": "r²SCAN+rVV10", "program": "our DFT code", "energy_above_hull_meV_per_atom": 420, "magnetic_order": "none"}, "notes_on_the_results": {"notes": ["What a shell has below the lowest energy that is counted, as in the 2s bands of N, O and F, is left out, so its count can be short. That limit may run through a band here, so the marks and centres of N 2p may depend on it.", "The remaining notes are on the crystal's structure and ground state.", "Its volume ends 6% smaller than in the measured structure from which it began. The calculation leaves out thermal and zero-point expansion."]}, "run_times": {"this_property": ["Our DFT code, r²SCAN+rVV10 single point with density of states (42 atoms, 72 k-points, 384-point k-mesh for the density of states): 2.8 min on 16 vCPUs (Intel Xeon)."]}}